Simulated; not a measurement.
{"formula": "Ca3PdSb2", "space_group": "Pnma", "property": "orbital make-up of the electronic states", "method": {"name": "r²SCAN+rVV10, with Löwdin's projections of the states", "program": "our DFT code", "known_error": "In our tests on 61 crystals, our DFT code and VASP agreed within 0.05 eV on a centre and 1 point on a share nine times in ten, but another choice of orbitals often changes a share by 10 to 60% of itself, and typically moves a centre by 0.1 eV, or by 0.3 for an early metal's d and 0.7 for a metal's p."}, "notes": ["Our DFT code projects the states on free atoms' orbitals, made orthogonal by Löwdin's method, and our own script averages over energy, so counts and shares are approximate.", "A shell's centre is the mean energy of the middle 80% of its filled states, over all its element's atoms, and its marks are the means around their 10% and 90% points. Its count includes its share of the bonds, so a formally empty shell has one too.", "Energies are from the valence-band top, and states are counted down to −12 eV, or −17 for Sb 5s and Sb 5p. A shell may have gaps between its marks, so its centre is a mean and needn't be a level. Weight in a distant band can pull a mark far out, and the centre too.", "The shares of the highest filled and the lowest empty state are means over any states that are degenerate with them. Those within 0.3 eV can differ, since a flatter band nearby can outweigh that state.", "The rest of the states lies in shells that aren't named, such as most elements' outer s, or in no orbital, as between the atoms. Most metals' empty p shells aren't projected on, so their neighbours' counts and shares take in part of that weight.", "The empty d shell of Ca is projected on for the shares, and not for the counts.", "The d shell of Ca is wide enough to take in part of the neighbours' states, so its weight in the filled states can be too high.", "These states are calculated without spin–orbit coupling, which would split Sb 5p.", "The remaining notes are on the crystal's structure and ground state.", "Without spin–orbit coupling, a narrow gap in r²SCAN+rVV10 of a compound of Sb, Te, Hg or Tl can be too wide as well as too narrow."], "caution": "The crystal's structure or ground state is in some doubt; see the notes after the results.", "structure": {"cell": {"a": 12.249, "b": 4.56, "c": 11.783}, "sites": [["Ca", "4c", 0.0517, 0.25, 0.1229], ["Ca", "4c", 0.2287, 0.25, 0.799], ["Ca", "4c", 0.3805, 0.25, 0.0512], ["Pd", "4c", 0.1238, 0.25, 0.3669], ["Sb", "4c", 0.3071, 0.25, 0.4982], ["Sb", "4c", 0.492, 0.25, 0.8082]], "relaxed_in": "r²SCAN+rVV10", "starting_structure": "a calculated one from the Alexandria database"}, "values": {"filled_shells": {"Pd 4d": {"electrons_per_atom": 9.6, "centre_eV": -2.97, "lower_mark_eV": -3.9, "upper_mark_eV": -1.5}, "Sb 5s": {"electrons_per_atom": 1.7, "centre_eV": -9.27, "lower_mark_eV": -9.7, "upper_mark_eV": -6.9}, "Sb 5p": {"electrons_per_atom": 4.7, "centre_eV": -2.28, "lower_mark_eV": -4.0, "upper_mark_eV": -0.8}}, "shares_within_0.3_eV_of_the_valence_band_top_percent": {"Sb 5p": 49, "Ca 3d": 25, "Pd 4d": 21, "the rest": 4}, "shares_within_0.3_eV_of_the_conduction_band_bottom_percent": {"Ca 3d": 58, "Sb 5p": 6, "Pd 4d": 3, "Sb 5s": 1, "the rest": 32}, "shares_of_the_highest_filled_state_percent": {"Sb 5p": 54, "Ca 3d": 25, "Pd 4d": 19, "the rest": 3}, "shares_of_the_lowest_empty_state_percent": {"Ca 3d": 57, "Sb 5p": 4, "Pd 4d": 3, "Sb 5s": 2, "the rest": 34}}, "ground_state": {"method": "r²SCAN+rVV10", "program": "our DFT code", "energy_above_hull_meV_per_atom": 0, "magnetic_order": "none"}, "notes_on_the_results": {"notes": ["The remaining notes are on the crystal's structure and ground state.", "The ground state's band edges weren't searched for again with spin–orbit coupling, so its gap with that may be too wide."]}, "run_times": {"this_property": ["Our DFT code, r²SCAN+rVV10 single point with density of states, 2 runs (24 atoms, 63 k-points, 300-point k-mesh for the density of states): 66 s to 3.3 min each on 16 vCPUs.", "Of these, the runs added for the analysis of the shells (methods run: r²SCAN+rVV10) used 18 vCPU-minutes.", "Of these, the runs added for the analysis of the band edges (methods run: r²SCAN+rVV10) used 52 vCPU-minutes.", "A calculation may also rest on runs that weren't added for it."]}}